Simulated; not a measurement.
{"formula": "Cs2NaYbCl6", "space_group": "Fm-3m", "property": "relaxed structure and formation energy", "method": {"name": "r²SCAN+rVV10", "program": "our DFT code", "known_error": "On compounds with a large volume per atom in our tests, it missed measured formation enthalpies by 0.06 eV per atom and volumes by 1.7% on average."}, "notes": ["A learned potential took the relaxation's first steps, and DFT finished it. No distortion of lower symmetry was looked for, except any that an order of spins or orbitals brings, so the crystal may be unstable against one.", "The values with spin–orbit coupling rest on a further run, with no atom moved and the spins started along c. All the others leave it out. In our tests on six compounds, our DFT code and VASP differed by 0.01 eV per atom on average in the coupling's effect on the formation energy.", "The hull is built from a list of measured and predicted phases of these elements, in the same method. Most of those were relaxed by a learned potential and then loosely by DFT, which in a few left the potential's cell as it was.", "The formation energy is relative to bcc Cs, bcc Na, fcc Yb and Cl₂ molecules.", "Our list of phases has no other structure of this formula, so none was compared.", "r²SCAN binds trivalent Yb too weakly, by about 0.6 eV for each Yb atom beyond its usual error, and divalent YbCl₂ by 0.4, in our tests against measurement. It also puts Yb's filled 4f levels too high, which narrows the gap of a compound of divalent Yb or closes it.", "Its gap is called direct or indirect in the zone of the magnetic cell, which is twice as large as the crystal's primitive cell and folds its bands.", "Beside the open 4f shell of trivalent Ce, Eu or Yb, the gap in r²SCAN+rVV10 usually opens at the 4f levels, and was 4 to 8 times too narrow in our tests on five oxides.", "With spin–orbit coupling a gap in r²SCAN+rVV10 is usually too narrow, so it needn't be nearer the real one than the gap without.", "r²SCAN+rVV10 can choose the wrong magnetic order, or give one to a crystal that really has none."], "caution": "Some of these results are doubtful; see the notes after them.", "structure": {"cell": {"a": 10.569}, "sites": [["Cs", "8c", 0.25, 0.25, 0.25], ["Na", "4a", 0, 0, 0], ["Yb", "4b", 0.5, 0.5, 0.5], ["Cl", "24e", 0.2559, 0, 0]], "relaxed_in": "r²SCAN+rVV10", "before_relaxation": {"source": "a calculated one from the Materials Project", "space_group": "Fm-3m", "cell": {"a": 10.938}, "sites": [["Cs", "8c", 0.25, 0.25, 0.25], ["Na", "4a", 0, 0, 0], ["Yb", "4b", 0.5, 0.5, 0.5], ["Cl", "24e", 0.2539, 0, 0]]}}, "values": {"formation_energy_eV_per_atom": -2.432, "energy_above_hull_meV_per_atom": 0, "cohesive_energy_eV_per_atom": 3.71, "band_gap_eV": 0.76, "gap_is_direct": false, "least_direct_gap_eV": 0.78, "density_g_per_cm3": 3.79, "volume_Å3_per_atom": 29.52, "magnetic_order": "antiferromagnetic", "kind_of_order_is_decided_in_this_method": false, "net_moment_μB_per_formula_unit": 0.0, "formation_energy_with_spin_orbit_eV_per_atom": -2.443, "band_gap_with_spin_orbit_eV": 0.65, "dimensions_of_bonding": 3, "is_polar": false, "nearest_neighbours_Å": {"Yb–Cl": 2.58, "Na–Cl": 2.7, "Cs–Cl": 3.74}, "neighbours": {"Cs": "12 Cl at 3.74 Å [CsCl₁₂ cuboctahedron]", "Na": "6 Cl at 2.70 Å [NaCl₆ octahedron]", "Yb": "6 Cl at 2.58 Å [YbCl₆ octahedron]", "Cl": "1 Yb at 2.58 Å, 1 Na at 2.70 Å and 4 Cs at 3.74 Å"}, "lowest_mixture_of_other_formulas": [{"formula": "Cs2YbCl5", "space_group": "Pnma", "share_of_atoms": 0.8, "formation_energy_eV_per_atom": -2.465, "structure_is_by_analogy": true}, {"formula": "NaCl", "space_group": "Fm-3m", "share_of_atoms": 0.2, "formation_energy_eV_per_atom": -2.147, "structure_is_from": "the Materials Project"}], "energy_above_that_mixture_meV_per_atom": -30}, "measured": ["Measured on Cs2NaYbCl6 (Fm-3m): optical gap 4.12 eV (nanostructure, UV-vis absorption)."], "notes_on_the_results": {"notes": ["Through its 6 Cl, Na shares corners with 6 Yb. Through its 6 Cl, Yb shares corners with 6 Na. That count leaves out Cs.", "The relaxed crystal is itself among the listed phases, one from the Materials Project, and the Materials Project or the COD lists a sample in its space group.", "The magnetic order is undecided, since the lowest states are too close to rank with confidence. The spins lie 7.5 Å or more apart and hardly couple, so they would be paramagnetic at all but the lowest temperatures.", "A distortion to a lower symmetry strains the crystal by up to 0.5%, which is averaged out in the structure that is given."]}, "run_times": {"relaxation_and_ground_state": ["Our DFT code, r²SCAN+rVV10 single point, 11 runs (10 atoms): from 14 s (5×5×5 k-mesh, light settings) to 52 s (5×5×5 k-mesh, spin-polarised) on 4 vCPUs (AMD EPYC), summing to 5.2 min.", "Our DFT code, r²SCAN+rVV10 single point, 8 runs (spin-polarised): from 16 s (10 atoms, 7×7×7 k-mesh) to 77 s (20 atoms, 64 k-points) on 16 vCPUs (AMD EPYC), summing to 3.8 min.", "Our DFT code, r²SCAN+rVV10 relaxation, 3 runs (spin-polarised): from 53 s (10 atoms, 4×4×4 k-mesh, 6 steps) to 66 s (20 atoms, 36 k-points, 4 steps) on 16 vCPUs (AMD EPYC), summing to 3.0 min.", "Our DFT code, r²SCAN+rVV10 single point with band energies, 3 runs (20 atoms, spin-polarised): from 28 s (64 k-points, bands at 13 k-points) to 47 s (64 k-points, bands at 40 k-points) on 16 vCPUs (AMD EPYC), summing to 1.8 min.", "Our DFT code, r²SCAN+rVV10+SOC single point with band energies, 2 runs (20 atoms, 25 k-points): 6.6 min (bands at 10 k-points) and 20 min (with a search for the band edges over many further k-points) on 16 vCPUs (AMD EPYC).", "Together these used 9.6 vCPU-hours."]}}